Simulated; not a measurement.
{"formula": "BaPb4Cl10", "space_group": "R-3m", "property": "refractive index and optical absorption", "method": {"name": "r²SCAN+rVV10 by independent particles, moved to HSE06's gap, without excitons, local fields, phonons or spin–orbit coupling", "program": "dft", "known_error": "In our tests on 54 crystals with direct gaps over 1.2 eV, it missed the refractive index measured below the gap by 3% on average, while Abbe numbers were about a quarter too high, and absorption near the edge was often only half the measured."}, "notes": ["If p, d or f levels of Pb form a band edge, spin–orbit coupling mixes them, which can brighten a weak or forbidden transition, though not one that parity forbids.", "The onsets share the error of HSE06's gap. In our tests on ten halides of Tl or Pb, HSE06 without spin–orbit coupling missed the measured gap by 0.3 eV on average, either way.", "In our tests on five halides of Tl or Pb, HSE06's gap with the coupling was 0.4 to 1.0 eV narrower than the measured one.", "Coordinates of k are in the reciprocal axes of the conventional cell.", "The remaining notes are on the crystal's structure and ground state.", "Without spin–orbit coupling, the gap in r²SCAN+rVV10 of a halide of Tl or Pb is typically about 10% too narrow.", "With spin–orbit coupling a gap in r²SCAN+rVV10 is usually too narrow, so it needn't be nearer the real one than the gap without."], "caution": "Some of these results are doubtful; see the notes after them.", "structure": {"cell": {"a": 4.979, "c": 60.575}, "sites": [["Ba", "3a", 0, 0, 0], ["Pb", "6c", 0, 0, 0.1993], ["Pb", "6c", 0, 0, 0.4022], ["Cl", "6c", 0, 0, 0.0528], ["Cl", "6c", 0, 0, 0.1499], ["Cl", "6c", 0, 0, 0.2485], ["Cl", "6c", 0, 0, 0.3523], ["Cl", "6c", 0, 0, 0.4513]], "relaxed_in": "r²SCAN+rVV10", "starting_structure": "a calculated one, made by putting other elements into a structure from the Materials Project or the Crystallography Open Database and relaxing it with the learned potential PET-OMat"}, "values": {"refractive_index_at_long_wavelengths": 2.01, "electronic_permittivity": 4.06, "refractive_index_at_589_nm": 2.07, "refractive_index_at_589_nm_by_polarisation": {"across c": 2.07, "along c": 2.08}, "birefringence_at_long_wavelengths": 0.002, "birefringence_at_589_nm": 0.001, "abbe_number": 24, "onset_of_direct_absorption_at_1_per_μm_eV": 5.03, "onset_above_band_gap_eV": 0.43, "onset_of_direct_absorption_at_10_per_μm_eV": 5.2, "direct_absorption_at_589_nm_per_μm": 0, "efficiency_of_an_ideal_solar_cell_0.5_μm_thick_by_direct_absorption_percent": 0.0}, "ground_state": {"method": "r²SCAN+rVV10", "program": "dft", "energy_above_hull_meV_per_atom": 34, "magnetic_order": "none"}, "notes_on_the_results": {"notes": ["Every transition is moved up by 0.61 eV, which makes the least direct gap 4.79 eV, as in HSE06. The band gap in HSE06 is 4.60 eV, and without phonons nothing is absorbed between the two.", "The transition across r²SCAN+rVV10's least direct gap, at a point near k = (0.33, 0, 1.33), is forbidden or nearly so: its Kane energy 2|p|²/m is under 0.01 eV. The first transition at that point whose mean Kane energy is 1 eV or more lies 0.46 eV higher.", "The polarisations' onsets lie close together: their spread, from where one reaches 1 per μm to where all do, is 0.03 eV.", "Up to 12 eV, the mean ε₂, smoothed by 0.1 eV, has peaks of 9.6 at 7.2 eV and 2.3 at 9.3 eV.", "Spin–orbit coupling, which is left out, narrows the least direct gap by 1.04 eV, and may move the onsets by as much."]}, "run_times": {"this_property": ["HSE06 single point with band energies (15 atoms, 16 k-points, bands at 4 k-points): 30 s on 16 vCPUs (Intel Xeon).", "r²SCAN+rVV10 single point with independent-particle optics (15 atoms, 49 k-points, 150 bands, k·p interpolation between the k-points): 40 s on 4 vCPUs (Intel Xeon).", "r²SCAN+rVV10 single point with independent-particle optics (15 atoms, 49 k-points, 1 k-point for the optics, 43 empty bands): 30 s on 4 vCPUs (Intel Xeon).", "Together these used 13 vCPU-minutes."]}}